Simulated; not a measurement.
{"formula": "CsKZrSe3", "space_group": "C2/c", "property": "Bader charges", "method": {"name": "r²SCAN+rVV10, with Bader's analysis of the density", "program": "our DFT code", "known_error": "In our tests on over 100 crystals, our DFT code's and VASP's mean charges of an element differed by 0.01 e in the median, and by about 0.3 e at most, in perchlorates, where our DFT code's match a calculation with all the electrons."}, "notes": ["A Bader charge is not an oxidation state: in a salt it's usually smaller, and in an alloy it also counts how the atoms share the space.", "Our own script averages the atoms' charges, and gives any maximum of the density on a bond between two like atoms of a non-metal or metalloid to those atoms.", "The remaining notes are on the crystal's structure and ground state.", "The gap in r²SCAN+rVV10 is typically 20 to 30% too narrow, by our tests."], "values": {"mean_charges_e": {"Cs": 0.8, "K": 0.8, "Zr": 2.0, "Se": -1.2}, "mean_basin_volumes_Å3": {"Cs": 41.2, "K": 22.3, "Zr": 15.1, "Se": 42.7}}, "structure": {"cell": {"a": 7.657, "b": 15.474, "c": 7.197, "beta": 104.1}, "sites": [["Cs", "4e", 0, 0.254, 0.25], ["K", "4e", 0, 0.5893, 0.25], ["Zr", "4e", 0, 0.9527, 0.25], ["Se", "4e", 0, 0.7911, 0.25], ["Se", "8f", 0.2222, 0.0445, 0.5053]], "relaxed_in": "r²SCAN+rVV10", "starting_structure": "a calculated one from the Alexandria database"}, "ground_state": {"method": "r²SCAN+rVV10", "program": "our DFT code", "energy_above_hull_meV_per_atom": 26, "magnetic_order": "none"}, "run_times": {"this_property": ["Our DFT code, r²SCAN+rVV10 single point with Bader charges (12 atoms, 96 k-points): 17 s on 16 vCPUs (Intel Xeon)."]}}